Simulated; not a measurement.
{"formula": "PuI2Cl", "space_group": "Immm", "property": "magnetic ground state among collinear orders", "method": {"name": "r²SCAN+rVV10", "program": "dft", "known_error": "On compounds of Ce, Yb and the actinides in our tests, it told rightly whether a magnet has a net moment or is an antiferromagnet in 29 of 41, and gave moments to 30 of 43 that have no magnetic order."}, "notes": ["The moments are spins alone, and a site's is that within a sphere whose radius is about 0.4 of its atom's shortest bond.", "The values with spin–orbit coupling rest on a further run, with no atom moved and the spins started along c. All the others leave it out. A small change in an actinide's spin doesn't show that the coupling matters little.", "A partly filled 5f shell has several states in r²SCAN, and a calculation can end in one that is up to 0.1 eV per atom above the lowest, with another gap and another ranking of the magnetic orders.", "The moments on plutonium are the spins alone, without the orbital moment, which opposes the spin and is usually as large or larger. The real moments on plutonium, and their order, may be quite different, or they may vanish. With five 5f electrons plutonium's real moment is about 1 μB at most, and with six it is zero, so a larger spin here doesn't mean a larger real moment.", "r²SCAN puts the filled 5f levels of plutonium too high and the empty ones too low, so the real gap may be much wider than r²SCAN's, as it was by 1.5 to 2 eV in our tests of three dioxides.", "With spin–orbit coupling a gap in r²SCAN+rVV10 is usually too narrow, so it needn't be nearer the real one than the gap without."], "caution": "Some of these results are doubtful; see the notes after them.", "structure": {"cell": {"a": 4.47, "b": 5.451, "c": 13.178}, "sites": [["Pu", "2a", 0, 0, 0], ["I", "4j", 0.5, 0, 0.1624], ["Cl", "2d", 0.5, 0, 0.5]], "relaxed_in": "r²SCAN+rVV10", "starting_structure": "a calculated one from the Alexandria database"}, "values": {"magnetic_order": "ferromagnetic", "kind_of_order_is_decided_in_this_method": false, "net_moment_μB_per_formula_unit": 5.0, "magnetisation_T": 0.36, "site_moments_μB": {"Pu": 4.75, "I": -0.05}, "with_spin_orbit": {"sizes_of_spin_moments_μB": {"Pu": 4.57}, "net_spin_moment_μB_per_formula_unit": 4.85}, "without_it_on_the_same_k_points": {"sizes_of_spin_moments_μB": {"Pu": 4.75}, "net_spin_moment_μB_per_formula_unit": 5.0}}, "ground_state": {"method": "r²SCAN+rVV10", "program": "dft", "energy_above_hull_meV_per_atom": 56}, "notes_on_the_results": {"notes": ["By their coarse meshes of k-points, the list's energies can be several meV off.", "The crystal's relaxation moved far from the starting structure.", "The crystal's relaxation began in space group C2/m with 4 atoms in the primitive cell, and ended within 0.03 Å of the higher symmetry of space group Immm.", "The magnetic order is undecided, since the lowest states are too close to rank with confidence. The values are for one of them. The pairs that Cl bridges at over 140° are Pu–Cl–Pu at 5.45 Å (180°).", "This is the lowest state found from ten collinear starts. The list's distances and energies, per Pu, are from rougher runs with fewer k-points, on the structure relaxed from parallel spins. The list leaves out further states, from +17.0 up."]}}